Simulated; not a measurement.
{"formula": "Sr2PaScBi4", "space_group": "P2/m", "property": "orbital make-up of the electronic states", "method": {"name": "r²SCAN+rVV10, with Löwdin's projections of the states", "program": "our DFT code", "known_error": "In our tests on 61 crystals, our DFT code and VASP agreed within 0.05 eV on a centre and 1 point on a share nine times in ten, but another choice of orbitals often changes a share by 10 to 60% of itself, and typically moves a centre by 0.1 eV, or by 0.3 for an early metal's d and 0.7 for a metal's p."}, "notes": ["Our DFT code projects the states on free atoms' orbitals, made orthogonal by Löwdin's method, and our own script averages over energy, so counts and shares are approximate.", "A shell's centre is the mean energy of the middle 80% of its filled states, over all its element's atoms, and its marks are the means around their 10% and 90% points. Its count includes its share of the bonds, so a formally empty shell has one too.", "Energies are from the valence-band top, and states are counted down to −12 eV, or −17 for Pa 6d, Sc 3d, Bi 6s and Bi 6p. A shell may have gaps between its marks, so its centre is a mean and needn't be a level. Weight in a distant band can pull a mark far out, and the centre too.", "In reality the 5f states of Pa are much changed by spin–orbit coupling and by correlation, which are left out, so their figures are only a rough guide.", "The shares of the highest filled and the lowest empty state are means over any states that are degenerate with them. Those within 0.3 eV can differ, since a flatter band nearby can outweigh that state.", "The rest of the states lies in shells that aren't named, such as most elements' outer s, or in no orbital, as between the atoms. Most metals' empty p shells aren't projected on, so their neighbours' counts and shares take in part of that weight.", "The empty d shell of Sr is projected on for the shares, and not for the counts.", "The d shells of Sr, Pa and Sc are wide enough to take in part of the neighbours' states, so their weight in the filled states can be too high.", "These states are calculated without spin–orbit coupling, which would split Bi 6p, and could mix or swap the make-up of the band edges.", "The remaining notes are on the crystal's structure and ground state.", "Few compounds of Pa have been made, so a missing competing phase is likelier than usual.", "The ground state's two gaps alone don't show whether spin–orbit coupling has inverted the bands.", "Without spin–orbit coupling, the gap in r²SCAN+rVV10 of a compound of Pb, Bi or Po can be far wider than the real one, as it is in PbTe and Bi₂Te₃.", "With spin–orbit coupling a gap in r²SCAN+rVV10 is usually too narrow, unless the bands are inverted, so it needn't be nearer the real one than the gap without."], "structure": {"cell": {"a": 7.745, "b": 4.55, "c": 8.072, "beta": 108.93}, "sites": [["Sr", "1a", 0, 0, 0], ["Sr", "1e", 0.5, 0.5, 0], ["Pa", "1f", 0, 0.5, 0.5], ["Sc", "1g", 0.5, 0, 0.5], ["Bi", "2m", 0.2443, 0, 0.7206], ["Bi", "2n", 0.2638, 0.5, 0.2835]], "relaxed_in": "r²SCAN+rVV10", "starting_structure": "a calculated one from the Alexandria database"}, "values": {"filled_shells": {"Pa 6d": {"electrons_per_atom": 2.9, "centre_eV": null, "lower_mark_eV": null, "upper_mark_eV": -1.1}, "Pa 5f": {"electrons_per_atom": 1.6, "centre_eV": -0.82, "lower_mark_eV": -2.0, "upper_mark_eV": -0.3}, "Sc 3d": {"electrons_per_atom": 1.6, "centre_eV": -1.41, "lower_mark_eV": null, "upper_mark_eV": -0.7}, "Bi 6s": {"electrons_per_atom": 1.7, "centre_eV": -10.23, "lower_mark_eV": -10.7, "upper_mark_eV": -9.4}, "Bi 6p": {"electrons_per_atom": 4.1, "centre_eV": -1.69, "lower_mark_eV": -3.0, "upper_mark_eV": -0.6}}, "shares_within_0.3_eV_of_the_valence_band_top_percent": {"Bi 6p": 52, "Pa 5f": 32, "Sr 4d": 8, "Sc 3d": 3, "Pa 6d": 3, "the rest": 2}, "shares_within_0.3_eV_of_the_conduction_band_bottom_percent": {"Pa 5f": 84, "Pa 6d": 5, "Sr 4d": 5, "Sc 3d": 4, "Bi 6p": 1, "the rest": 1}, "shares_of_the_highest_filled_state_percent": {"Pa 5f": 52, "Bi 6p": 46, "the rest": 2}, "shares_of_the_lowest_empty_state_percent": {"Pa 6d": 41, "Sr 4d": 38, "Sc 3d": 16, "Bi 6p": 2, "the rest": 3}}, "ground_state": {"method": "r²SCAN+rVV10", "program": "our DFT code", "energy_above_hull_meV_per_atom": 19, "magnetic_order": "none"}, "notes_on_the_results": {"notes": ["Part of Pa 6d lies far down, among the s bands, which pull its lower mark down to −9.4 eV, and can pull its centre too, which comes out at −2.68 eV, so neither is given as a value.", "Part of Sc 3d lies far down, among the s bands, which pull its lower mark down to −5.1 eV, so that isn't given as a value."]}, "run_times": {"this_property": ["Our DFT code, r²SCAN+rVV10 single point with density of states, 2 runs (8 atoms, 112 k-points, 768-point k-mesh for the density of states): 28 to 36 s each on 16 vCPUs (Intel Xeon).", "Of these, the runs added for the analysis of the shells (methods run: r²SCAN+rVV10) used 7.5 vCPU-minutes.", "Of these, the runs added for the analysis of the band edges (methods run: r²SCAN+rVV10) used 9.6 vCPU-minutes.", "A calculation may also rest on runs that weren't added for it."]}}